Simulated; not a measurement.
{"formula": "YOs2", "space_group": "P6_3/mmc", "property": "relaxed structure and ground state", "method": {"name": "r²SCAN0", "program": "dft", "in_general": "The crystal is relaxed with density functional theory in a plane-wave PAW code, using r²SCAN0, a hybrid of r²SCAN with a quarter of exact exchange, with spin. DFT starts from a learned potential's guess (PET-MAD or PET-OMat) where that lies near the starting structure, and from the starting structure too where the guess goes far. A few collinear magnetic orders are tried wherever a moment survives, and the relaxation keeps the starting symmetry unless such an order lowers it. All this is at 0 K, for perfectly ordered crystals, without zero-point energy, spin–orbit coupling, a Hubbard U or long-range dispersion forces. Here r²SCAN relaxes each crystal first and searches its magnetic orders. r²SCAN0 then relaxes it again on a coarser k-mesh, and its energy is corrected to the usual mesh by the change that r²SCAN shows between the two. In HSE06, where we tested it, that leaves an error of about 2 meV per atom in an insulator, and up to 20 in a metal. Where both functionals give a crystal no moments and a gap of over 0.15 eV, and r²SCAN shows that the coarser mesh displaces its structure, that is corrected in the same way."}, "notes": ["r²SCAN0 began from r²SCAN's result, and ran on a coarser k-mesh. Its energy is corrected to the usual mesh by the change that r²SCAN shows between the two, which in a metal leaves it uncertain by 5 to 20 meV per atom."], "structure": {"cell": {"a": 5.228, "c": 8.925}, "sites": [["Y", "4f", "1/3", "2/3", 0.0657], ["Os", "2a", 0, 0, 0], ["Os", "6h", 0.8284, 0.6568, 0.25]], "relaxed_in": "r²SCAN0", "starting_structure": "a calculated one from the Materials Project", "before_relaxation": {"space_group": "P6_3/mmc", "cell": {"a": 5.278, "c": 8.931}, "sites": [["Y", "4f", "1/3", "2/3", 0.0657], ["Os", "2a", 0, 0, 0], ["Os", "6h", 0.8288, 0.6576, 0.25]]}}, "values": {"volume_Å3_per_atom": 17.6, "density_g_per_cm3": 14.76, "formation_energy_eV_per_atom": -0.304, "band_gap_eV": 0.0, "magnetic_order": "ferromagnetic", "net_spin_moment_μB_per_formula_unit": 0.36, "largest_atomic_spin_moment_μB": 0.27}, "notes_on_the_results": {"notes": ["Relaxed YOs₂: space group P6_3/mmc, 12 atoms in the primitive cell, 17.60 Å³ per atom, 14.76 g/cm³", "Neighbours: Y has 12 Os (3 at 3.07, 6 at 3.09 and 3 at 3.18 Å) and 4 Y (3 at 3.24 and 1 at 3.29 Å). Os1 has 6 Os at 2.72 Å and 6 Y at 3.07 Å [icosahedron]. Os2 has 6 Os (2 at 2.54, 2 at 2.69 and 2 at 2.72 Å) and 6 Y (4 at 3.09 and 2 at 3.18 Å) [icosahedron].", "Formation energy: −0.304 eV per atom, from hcp Y (space group P6_3/mmc, antiferromagnetic in the lowest state that our search found in r²SCAN0, unlike the real metal) and hcp Os (space group P6_3/mmc).", "Magnetism: ferromagnetic, with a net moment of 0.36 μB per formula unit (μ₀M = 0.080 T). The moments within atomic spheres, whose radii are about 0.4 of each atom's shortest bond and so grow with it, are Y −0.05, Os1 0.08, Os2 0.27 μB. r²SCAN gives smaller moments or none. These came from a start with parallel high spins in r²SCAN0, which ended 5 meV per atom below its run from r²SCAN's state, before any atom moved. Opposed spins of that size weren't tried, so they may lie lower.", "r²SCAN had relaxed the crystal to 17.87 Å³ per atom.", "Band gap (r²SCAN0): none, so it is a metal."]}, "run_times": {"this_calculation": ["r²SCAN single point, 18 runs (12 atoms): from 8 s (75 k-points) to 38 s (196 k-points, spin-polarised, light settings) on 4 vCPUs, summing to 6.0 min.", "r²SCAN single point, 7 runs (spin-polarised): from 10 s (12 atoms, 196 k-points, light settings) to 34 s (12 atoms, 600 k-points) on 16 vCPUs, summing to 2.5 min.", "r²SCAN relaxation, 2 runs (12 atoms, 245 k-points, spin-polarised, 6 steps): 18 s each on 16 vCPUs (AMD EPYC).", "r²SCAN0 single point, 3 runs (12 atoms, 75 k-points): from 94 s to 5.7 min (spin-polarised) on 16 vCPUs (AMD EPYC), summing to 11 min.", "r²SCAN0 relaxation, 2 runs (12 atoms, 75 k-points): 3.6 min (7 steps) and 9.1 min (spin-polarised, 6 steps) on 16 vCPUs (AMD EPYC).", "Together these used 7.5 vCPU-hours."]}}